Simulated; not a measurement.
{"formula": "VMoB2", "space_group": "Pmc2_1", "property": "optical response and colour of a metal", "method": {"name": "r²SCAN", "program": "dft", "known_error": "In our tests on 21 metals, its reflectance near 633 nm missed the measured one by 4 percentage points in the median, but by 19 to 28 in copper, TiN and AuAl₂, and in an earlier test by 38 in VN."}, "notes": ["The spectrum is that of independent particles, without local fields or spin–orbit coupling. The free electrons' damping isn't calculated, but taken as 0.1 eV. The transitions between bands are smeared by 0.1 eV, and their lifetimes, which would smooth peaks and dips, are left out.", "A reflectance is a flat surface's at normal incidence, and the colour is that of its mirror reflection in daylight. They and ε are means over polarisations. The film is free-standing and has that mean ε, and the sunlight is AM1.5G. The sphere is far smaller than the wavelength, and a value for a range is a mean over photon energy.", "The lowest plasmon is taken as the first energy at which ε₁ rises through zero with an ε₂ under 2, or under 5 if that zero is sharp."], "caution": "The crystal's structure or ground state is in some doubt; see the notes after the results.", "values": {"unscreened_plasma_energy_of_free_electrons_eV": 5.17, "least_unscreened_plasma_energy_over_polarisations_eV": 4.76, "polarisation_of_plasmon_and_onset": "along b", "lowest_plasmon_eV": null, "interband_onset_eV": null, "reflectance_percent": {"450 nm": 47, "550 nm": 51, "633 nm": 55, "650 nm": 57}, "permittivity_at_633_nm": {"ε1": -1.4, "ε2": 20}, "interband_ε2": {"0.5 eV": 89, "0.75 eV": 46, "1 eV": 32, "1.25 eV": 26, "1.5 eV": 23, "2 eV": 19, "3 eV": 15, "5 eV": 13}, "plasmonic_quality_−ε1/ε2_at_633_nm": 0.07, "colour_CIELAB": {"L*": 77, "a*": 1, "b*": 4, "C*": 5}, "sunlight_absorbed_by_an_opaque_piece_percent": 40, "daylight_through_a_10_nm_film_percent": 24, "width_of_hyperbolic_range_eV": 0.0, "absorption_of_a_small_sphere_in_water_um2_per_um3": {"400 to 700 nm": 14, "700 to 1350 nm": 5.2}, "mean_interband_ε2_from_800_to_2500_nm": 39}, "structure": {"cell": {"a": 3.035, "b": 4.417, "c": 5.774}, "sites": [["V", "2a", 0, 0.1289, 0], ["Mo", "2b", 0.5, 0.3693, 0.3492], ["B", "2a", 0, 0.3441, 0.6438], ["B", "2b", 0.5, 0.1354, 0.7119]], "relaxed_in": "r²SCAN", "starting_structure": "a calculated one from the Alexandria database"}, "ground_state": {"method": "r²SCAN", "program": "dft", "energy_above_hull_meV_per_atom": 17, "magnetic_order": "none"}, "notes_on_the_results": {"notes": ["The free electrons' plasma energy is 5.17 eV (4.9 along a, 5.7 along b and 4.8 along c). The plasmon is given for light polarised along b, where the crystal conducts best. That polarisation's ε₁ first rises through zero at 2.05 eV, but with an ε₂ of 16 that is too damped to count as a plasmon. That polarisation has no plasmon up to 24 eV.", "For light polarised along b, the ε₂ of the transitions between bands is already over 1 at 0.3 eV, the lowest energy that is looked at, so no onset is given.", "At 633 nm, by axis, ε is −3.2 + 18i along a, −1.9 + 17i along b and 0.88 + 26i along c. Depending on the polarisation, it reflects 55% along a, 54% along b and 57% along c, a contrast of 4 points by the unrounded values.", "The absorption of a small sphere of it in water has no strong, clear peak between 0.5 and 5 eV, but rises to 38 μm² per μm³ by 5 eV. The sphere's plasmon needs ε₁ near −3.5 and a small ε₂.", "From 4.36 eV to 5.53 eV, ε₁ is negative for one polarisation and positive for another, and that is the widest of several such stretches. But to count as hyperbolic it has to be larger in size than ε₂ in both, and no such range is 0.05 eV wide. Within that stretch it comes nearest at 4.84 eV, where ε is 3.5 + 14i along a, 0.71 + 13i along b and −2.1 + 13i along c.", "The remaining notes are on the crystal's structure and ground state.", "The crystal lies 17 meV per atom above another structure of this formula, one built by analogy with a form of TaMoB₂, in space group Amm2."]}, "run_times": {"this_property": ["r²SCAN single point with independent-particle optics (8 atoms, 700 k-points, 175-point k-mesh for the optics, 84 bands, k·p interpolation between the k-points): 36 s on 4 vCPUs (AMD EPYC)."]}}